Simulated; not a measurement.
{"formula": "Ag2Pt3Se8", "space_group": "C2/m", "property": "plasma frequency and Fermi velocity", "method": {"name": "r²SCAN", "program": "The DFT code and BoltzTraP2 26.3.1", "known_error": "In our tests on 28 metals, its plasma frequencies missed the measured ones by 13% in the median and were mostly too high, most of all in the magnets Fe and FeSn, at 1.7 and 2.6 times the measured."}, "notes": ["BoltzTraP2 interpolated the bands from 1412 irreducible k-points. The sums over the Fermi surface are at 300 K, without spin–orbit coupling. The plasma frequency is Drude's, unscreened. All electrons are taken to have one mean free path λ, which isn't calculated. Correlations that make electrons heavier are left out."], "structure": {"cell": {"a": 12.503, "b": 7.436, "c": 6.559, "beta": 102.31}, "sites": [["Ag", "4i", 0.2916, 0, 0.9076], ["Pt", "2a", 0, 0, 0], ["Pt", "4h", 0, 0.2474, 0.5], ["Se", "4i", 0.1068, 0, 0.3723], ["Se", "4i", 0.3834, 0, 0.577], ["Se", "8j", 0.1166, 0.2255, 0.8611]], "relaxed_in": "r²SCAN", "starting_structure": "a calculated one from the Alexandria database"}, "values": {"plasma_frequency_eV": 1.62, "rms_fermi_velocity_1e5_m_per_s": 2.38, "resistivity_times_mean_free_path_1e-16_ohm_m2": 48.3, "lowest_plasma_frequency_eV": 1.0, "highest_plasma_frequency_eV": 1.9, "resistivity_times_mean_free_path_along_best_axis_1e-16_ohm_m2": 35.8, "resistivity_times_mean_free_path_along_worst_axis_1e-16_ohm_m2": 107}, "ground_state": {"method": "r²SCAN", "program": "dft", "energy_above_hull_meV_per_atom": 87, "magnetic_order": "none"}, "notes_on_the_results": {"notes": ["The plasma frequency is 1.90 eV along b, 1.82 at 18° from [101] and 1.00 at 18° from [10−1], with a root mean square of 1.62. On their own k-mesh, these sums have 0.41 states per eV and atom at the Fermi level.", "The resistivity times λ is 35.8 × 10⁻¹⁶ Ω m² along b, 40.3 at 16° from [101] and 107 at 20° from [10−1], with a harmonic mean of 48.3."]}, "run_times": {"this_property": ["r²SCAN single point with band energies, 8 runs (13 atoms, 180 k-points): from 24 s (bands at 84 k-points) to 88 s (bands at 320 k-points) on 16 vCPUs, summing to 7.6 min.", "BoltzTraP2, band interpolation and Boltzmann transport, 4 runs (13 atoms, 4 bands): from 2 s (184 irreducible k-points) to 10 s (1,412 irreducible k-points) on 4 vCPUs (AMD EPYC), summing to 21 s.", "Together these used 2.1 vCPU-hours."]}}